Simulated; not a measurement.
{"formula": "USnCl6", "space_group": "P-31c", "property": "band gap", "method": {"name": "HSE06, without phonons or spin–orbit coupling", "program": "dft", "known_error": "We have no test on such magnets, and in our tests on four magnetic dioxides of actinides HSE06 missed the measured gap by 0.3 eV on average."}, "notes": ["The least direct gap is taken within one spin.", "Spin–orbit coupling, which is left out, splits a partly filled f shell, and may change this gap markedly.", "The remaining notes are on the crystal's structure and ground state.", "The ground state's moments on uranium are the spins alone, without the orbital moments that spin–orbit coupling brings. The real moments on uranium, and their order, may be quite different, or they may vanish.", "r²SCAN+U can choose the wrong magnetic order, or give one to a crystal that really has none."], "caution": "The crystal's structure or ground state is in some doubt; see the notes after the results.", "values": {"band_gap_eV": 2.61, "gap_type": "indirect", "valence_top_at": "Γ", "conduction_bottom_at": "M", "least_direct_gap_eV": 2.76, "least_direct_gap_at": "Γ", "band_gap_with_spin_orbit_eV": null, "sizes_of_the_largest_moments_within_atomic_spheres_μB": {"U": 1.88}}, "structure": {"cell": {"a": 6.685, "c": 12.716}, "sites": [["U", "2c", "1/3", "2/3", 0.25], ["Sn", "2b", 0, 0, 0], ["Cl", "12i", 0.0081, 0.351, 0.1285]], "relaxed_in": "r²SCAN+U (U = 1 eV on uranium)", "starting_structure": "a calculated one, made by putting other elements into a structure from the Materials Project or the Crystallography Open Database and relaxing it with the learned potential PET-OMat"}, "ground_state": {"method": "r²SCAN+U", "program": "dft", "energy_above_hull_meV_per_atom": 27, "band_gap_eV": 1.38, "band_gap_with_spin_orbit_eV": 1.12, "magnetic_order": "ferromagnetic", "kind_of_order_is_decided_in_this_method": false}, "notes_on_the_results": {"notes": ["Both edges belong to the majority spin.", "HSE06 with spin–orbit coupling isn't set up here for magnets. The change that the coupling makes in r²SCAN+U would leave a gap of 2.35 eV, but what it does to this partly filled shell there needn't hold in HSE06.", "The remaining notes are on the crystal's structure and ground state.", "The magnetic order is undecided, since the lowest states are too close to rank with confidence.", "The gap depends on the order: in r²SCAN+U and on the same k-points, another state, with opposed spins and no net moment, has a gap that is 0.16 eV wider."]}, "run_times": {"this_property": ["HSE06 single point with band energies, 2 runs (16 atoms, 18 k-points, bands at 2 k-points, spin-polarised): 85 s to 2.8 min each on 16 vCPUs.", "PBEsol+U single point, 2 runs (16 atoms, 12 k-points, spin-polarised): 17 to 19 s each on 4 vCPUs (Intel Xeon).", "PBEsol+U search for the lowest filling of the orbitals (16 atoms, 12 k-points, spin-polarised, light settings): 71 s on 4 vCPUs (Intel Xeon).", "Together these used 74 vCPU-minutes."]}}